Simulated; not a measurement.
{"formula": "CuInSiSe4", "space_group": "I-4", "property": "relaxed structure and formation energy", "method": {"name": "r²SCAN+rVV10", "program": "dft", "known_error": "On compounds with a large volume per atom in our tests, it missed measured formation enthalpies by 0.06 eV per atom and volumes by 1.7% on average. Its competing phases and elements may have used any of our builds. Put on one zero, their energies agreed within 0.13 meV per atom in nine of ten, but about one magnetic run in fifty ended in another state."}, "notes": ["A learned potential took the relaxation's first steps, and DFT finished it. No distortion of lower symmetry was looked for, except any that an order of spins or orbitals brings, so the crystal may be unstable against one.", "The hull is built from a list of measured and predicted phases of these elements, in the same method. Most of those were relaxed by a learned potential and then loosely by DFT, which in a few left the potential's cell as it was.", "In our tests the cohesive energies of 22 transition metals missed by 0.4 eV per atom on average, and a compound carries its elements' errors in proportion.", "The formation energy is relative to fcc Cu, fcc In, diamond Si and trigonal Se.", "Our list of phases has no other structure of this formula, so none was compared.", "r²SCAN+rVV10 puts Cu's and Ag's filled d levels too high, so such a compound's gap is typically 0.6 to 1.1 eV too narrow, and can close."], "structure": {"cell": {"a": 5.78, "c": 10.32}, "sites": [["Cu", "2a", 0, 0, 0], ["In", "2b", 0, 0, 0.5], ["Si", "2c", 0, 0.5, 0.25], ["Se", "8g", 0.2279, 0.2422, 0.1402]], "relaxed_in": "r²SCAN+rVV10", "before_relaxation": {"source": "a calculated one, made by putting other elements into a structure from the Materials Project or the Crystallography Open Database and relaxing it with the learned potential PET-OMat", "space_group": "I-4", "cell": {"a": 5.919, "c": 10.385}, "sites": [["Cu", "2a", 0, 0, 0], ["In", "2b", 0, 0, 0.5], ["Si", "2c", 0, 0.5, 0.25], ["Se", "8g", 0.2244, 0.2455, 0.1395]]}}, "values": {"formation_energy_eV_per_atom": -0.525, "energy_above_hull_meV_per_atom": 0, "cohesive_energy_eV_per_atom": 3.73, "band_gap_eV": 1.45, "gap_is_direct": true, "least_direct_gap_eV": 1.45, "density_g_per_cm3": 5.03, "volume_Å3_per_atom": 24.62, "magnetic_order": "none", "dimensions_of_bonding": 3, "is_polar": false, "nearest_neighbours_Å": {"Si–Se": 2.29, "Cu–Se": 2.41, "In–Se": 2.6}, "neighbours": {"Cu": "4 Se at 2.41 Å [CuSe₄ tetrahedron]", "In": "4 Se at 2.60 Å [InSe₄ tetrahedron]", "Si": "4 Se at 2.29 Å [SiSe₄ tetrahedron, angles 104 to 121°]", "Se": "1 Si at 2.29 Å, 1 Cu at 2.41 Å and 1 In at 2.60 Å"}, "shortest_distances_of_other_pairs_Å": {"Cu–Si": 3.87, "In–Si": 3.87}, "lowest_mixture_of_other_formulas": [{"formula": "CuInSe2", "space_group": "I-42d", "share_of_atoms": 0.571, "formation_energy_eV_per_atom": -0.537, "structure_is_from": "the Materials Project"}, {"formula": "SiSe2", "space_group": "P2_1/c", "share_of_atoms": 0.429, "formation_energy_eV_per_atom": -0.504, "structure_is_by_analogy": true}], "energy_above_that_mixture_meV_per_atom": -2}, "notes_on_the_results": {"notes": ["Through its 4 Se, Cu shares corners with 4 In and 4 Si. Through its 4 Se, In shares corners with 4 Cu and 4 Si. Through its 4 Se, Si shares corners with 4 Cu and 4 In.", "The SiSe₂ in the mixture lies 15 meV per atom below a measured form, which is in space group Ibam (COD 2107125).", "The relaxed crystal is itself among the listed phases, one built by analogy with a form of CuInGeSe₄.", "No moments survive from a start with parallel spins.", "The band gap is direct, at Γ."]}, "run_times": {"relaxation_and_ground_state": ["The learned potential PET-MAD, first guess at the structure, which DFT may not use (7 atoms): 17 s on 4 vCPUs (AMD EPYC).", "r²SCAN+rVV10 single point, 2 runs (7 atoms): 13 s (245 k-points) and 18 s (4×4×4 k-mesh, spin-polarised) on 4 vCPUs (AMD EPYC).", "r²SCAN+rVV10 relaxation (7 atoms, 4×4×4 k-mesh, 6 steps): 15 s on 4 vCPUs (AMD EPYC).", "r²SCAN+rVV10 single point with band energies, 2 runs (7 atoms, 4×4×4 k-mesh): 8 s (bands at 3 k-points) and 22 s (bands at 62 k-points) on 4 vCPUs (AMD EPYC).", "Together these used 6.2 vCPU-minutes."]}}